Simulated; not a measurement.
{"conductor": "Ag (fcc)", "space_group": "Fm-3m (225)", "shape": "a free-standing (110) film", "atoms_in_the_bare_cut's_repeat": "Ag3", "nominal_thickness_nm_at_r²SCAN's_lattice": 0.44, "series": ["The (110) films of Ag (fcc)"], "about": "The ballistic conductance counts the channels that are open along the current, with the atoms at rest. It's the most that this perfect periodic structure could pass, with ideal contacts, and isn't a resistivity: a real line conducts far less once it's longer than a mean free path, and roughness can scatter its surface's states most.", "method": "Plane-wave PAW DFT in VASP, in r²SCAN, PBEsol, RPBE and PBEsol+SOC, at 450 eV, with the datasets Ag, about 15 Å of vacuum and no dipole correction. The structure is r²SCAN's, and in PBEsol and RPBE it's scaled evenly to that method's own bulk volume, without being relaxed again. PBEsol+SOC adds spin–orbit coupling to PBEsol's converged potential, without further self-consistency. The self-consistent run, which gives the work function, has a Gaussian smearing of 0.06 eV, and k-points that span 96 Å or more. In its fixed potential we took the bands and their slopes at 425 k-points in r²SCAN, on a mesh that is 2 times as fine near the Fermi level. Our own script then continued each level linearly across its cell of that mesh, found the chemical potential at 300 K, and averaged the number of open channels over the electrons' energies. The bulk's values are calculated likewise, along the same direction. The nominal thickness is that of a layer that holds the conductor's atoms at the bulk's mean volume for an atom. The excess energy is at 0 K, over as much of the bulk crystal as its atoms make. 1 fΩ m² is 10⁻¹⁵ Ω m², and one quantum is 77.5 µS.", "structure_found_by": "It's a flat cut through the crystal. It keeps r²SCAN's bulk lattice along its plane, in the shortest repeat. PBEsol relaxed all its atoms, both as cut and from a shaken start with no symmetry. The shaken one ended no lower, to within 4 meV, so r²SCAN then relaxed the other. Longer repeats and other packings weren't searched, so it needn't be the lowest form, and a real film might reconstruct or break up. r²SCAN's relaxation has 0.1 eV of smearing, and k-points that span 40 Å or more. With those it also tried a start with parallel moments and one with mixed signs. No moment of 0.1 μB stayed that lowers the cell by 3 meV, so the final runs start with no spin.", "tests": "Our sums gave free electrons' exact conductance within 1% in one, two and three dimensions, but they can miscount at a node or a small gap, usually upwards, unless the mesh there is very fine. Several metals' bulk conductances are within about 1% of those that a second code, our DFT code, gave by another method, and CoSi's and CuAl2's within 3%. A finer mesh moved most tested bulks' by at most about 1%. In seven films, of Cu, Ru, Mo, NiAl, MoP, CoSi and NbAs, a cutoff of 600 eV, 5 Å more vacuum, denser k-points or a finer mesh for the bands moved r²SCAN's conductance by at most 1.1%, its excess energy by 0.4% and its work function by 0.03 eV (0.7%). ", "lab_check": "The conductance hasn't been checked against measurements. The work functions missed our check, on 24 clean faces of ten elements, in films of 1.5 nm or more, against Derry, Kern and Worth's recommended values (as arXiv:1902.07811 quotes them). On average r²SCAN's were 0.28 eV (5.9%) off, PBEsol's 0.20 eV (4.2%) and RPBE's 0.41 eV (8.7%), mostly too low, where our mark was 5%. Their changes between faces were 38 to 43% off, against a mark of 35%, though about 89% had the right sign.", "results": {"r²SCAN": {"ballistic_conductance_along": {"[1-10]": {"in_quanta_of_2e2_over_h_per_nm_of_width": 5.55, "per_area_of_the_cross_section_per_fOhm_m2": 0.988, "the_bulk's_per_fOhm_m2": 0.907, "over_the_bulk's": 1.09, "quanta_with_the_chemical_potential_shifted_by_eV": {"-0.2": 5.38, "-0.1": 5.47, "+0.1": 5.65, "+0.2": 5.71}, "conductivity_over_the_bulk's_if_all_states_had_one_lifetime": 1.04}, "[001]": {"in_quanta_of_2e2_over_h_per_nm_of_width": 5.21, "per_area_of_the_cross_section_per_fOhm_m2": 0.928, "the_bulk's_per_fOhm_m2": 0.856, "over_the_bulk's": 1.08, "quanta_with_the_chemical_potential_shifted_by_eV": {"-0.2": 4.94, "-0.1": 5.1, "+0.1": 5.32, "+0.2": 5.41}, "conductivity_over_the_bulk's_if_all_states_had_one_lifetime": 0.936}}, "density_of_states_at_the_chemical_potential_per_eV_and_atom_of_the_conductor": 0.292, "the_bulk's_density_of_states": 0.258, "work_function_eV": 4.26, "excess_energy_eV_per_atom": 0.537, "excess_energy_per_nominal_surface_J_m2": 1.08}, "PBEsol": {"lengths_scaled_by": 0.9872, "ballistic_conductance_along": {"[1-10]": {"in_quanta_of_2e2_over_h_per_nm_of_width": 5.65, "per_area_of_the_cross_section_per_fOhm_m2": 1.02, "the_bulk's_per_fOhm_m2": 0.925, "over_the_bulk's": 1.1, "quanta_with_the_chemical_potential_shifted_by_eV": {"-0.2": 5.48, "-0.1": 5.58, "+0.1": 5.75, "+0.2": 5.84}, "conductivity_over_the_bulk's_if_all_states_had_one_lifetime": 1.06}, "[001]": {"in_quanta_of_2e2_over_h_per_nm_of_width": 5.26, "per_area_of_the_cross_section_per_fOhm_m2": 0.948, "the_bulk's_per_fOhm_m2": 0.87, "over_the_bulk's": 1.09, "quanta_with_the_chemical_potential_shifted_by_eV": {"-0.2": 5.03, "-0.1": 5.15, "+0.1": 5.37, "+0.2": 5.47}, "conductivity_over_the_bulk's_if_all_states_had_one_lifetime": 0.944}}, "density_of_states_at_the_chemical_potential_per_eV_and_atom_of_the_conductor": 0.298, "the_bulk's_density_of_states": 0.262, "work_function_eV": 4.41, "excess_energy_eV_per_atom": 0.576, "excess_energy_per_nominal_surface_J_m2": 1.19}, "RPBE": {"lengths_scaled_by": 1.0253, "ballistic_conductance_along": {"[1-10]": {"in_quanta_of_2e2_over_h_per_nm_of_width": 5.38, "per_area_of_the_cross_section_per_fOhm_m2": 0.934, "the_bulk's_per_fOhm_m2": 0.867, "over_the_bulk's": 1.08, "quanta_with_the_chemical_potential_shifted_by_eV": {"-0.2": 5.22, "-0.1": 5.27, "+0.1": 5.48, "+0.2": 5.33}, "conductivity_over_the_bulk's_if_all_states_had_one_lifetime": 1.02}, "[001]": {"in_quanta_of_2e2_over_h_per_nm_of_width": 5.02, "per_area_of_the_cross_section_per_fOhm_m2": 0.871, "the_bulk's_per_fOhm_m2": 0.822, "over_the_bulk's": 1.06, "quanta_with_the_chemical_potential_shifted_by_eV": {"-0.2": 4.83, "-0.1": 4.94, "+0.1": 5.07, "+0.2": 5.13}, "conductivity_over_the_bulk's_if_all_states_had_one_lifetime": 0.899}}, "density_of_states_at_the_chemical_potential_per_eV_and_atom_of_the_conductor": 0.322, "the_bulk's_density_of_states": 0.284, "work_function_eV": 4.11, "excess_energy_eV_per_atom": 0.352, "excess_energy_per_nominal_surface_J_m2": 0.68}, "PBEsol+SOC": {"lengths_scaled_by": 0.9872, "ballistic_conductance_along": {"[1-10]": {"in_quanta_of_2e2_over_h_per_nm_of_width": 5.65, "per_area_of_the_cross_section_per_fOhm_m2": 1.02, "the_bulk's_per_fOhm_m2": 0.925, "over_the_bulk's": 1.1, "quanta_with_the_chemical_potential_shifted_by_eV": {"-0.2": 5.48, "-0.1": 5.58, "+0.1": 5.76, "+0.2": 5.84}, "conductivity_over_the_bulk's_if_all_states_had_one_lifetime": 1.06}, "[001]": {"in_quanta_of_2e2_over_h_per_nm_of_width": 5.23, "per_area_of_the_cross_section_per_fOhm_m2": 0.944, "the_bulk's_per_fOhm_m2": 0.87, "over_the_bulk's": 1.08, "quanta_with_the_chemical_potential_shifted_by_eV": {"-0.2": 4.98, "-0.1": 5.12, "+0.1": 5.34, "+0.2": 5.45}, "conductivity_over_the_bulk's_if_all_states_had_one_lifetime": 0.935}}, "density_of_states_at_the_chemical_potential_per_eV_and_atom_of_the_conductor": 0.299, "the_bulk's_density_of_states": 0.263}}, "agreement_on_the_conductance_per_area": {"[1-10]": {"range_across_methods_as_percent_of_their_mean": 9, "it_is": "above the bulk's in every method"}, "[001]": {"range_across_methods_as_percent_of_their_mean": 8, "it_is": "above the bulk's in every method"}}, "inside_the_film": {"about": "In r²SCAN. The shares of the conductance along [1-10] weigh each state by its projections on the atoms' spheres, which favour d orbitals.", "layers": 3, "spacings_of_the_top_layers_in_the_bulk_and_here_A": [[1.451, 1.387], [1.451, 1.387]], "percent_of_the_conductance_by_layer_from_the_top": [["Ag", 33.8], ["Ag", 32.4], ["Ag", 33.8]]}, "structure_in_r²SCAN": {"repeat_A": [[2.9027, 0.0, 0.0], [0.0, 4.105, 0.0]], "currents'_directions": {"[1-10]": [1.0, 0.0, 0.0], "[001]": [0.0, 1.0, 0.0]}, "atoms_A": [["Ag", 0.0, 0.0, 7.563], ["Ag", 1.451, 2.053, 8.95], ["Ag", 0.0, 0.0, 10.337]]}, "run_times": ["r²SCAN relaxation of a bulk crystal, in VASP (1 atoms): 16 s on 16 vCPUs (Intel Xeon).", "r²SCAN bands of a bulk crystal, in VASP (1 atoms): 154 s on 16 vCPUs (AMD EPYC).", "PBEsol relaxation of a bulk crystal, in VASP, 2 runs (1 atoms): 5 to 8 s each on 16 vCPUs (Intel Xeon).", "PBEsol bands of a bulk crystal, in VASP (1 atoms): 69 s on 16 vCPUs (AMD EPYC).", "RPBE relaxation of a bulk crystal, in VASP, 2 runs (1 atoms): 6 to 12 s each on 16 vCPUs (Intel Xeon).", "RPBE bands of a bulk crystal, in VASP (1 atoms): 113 s on 16 vCPUs (Intel Xeon).", "PBEsol bands with spin–orbit coupling of a bulk crystal, in VASP (1 atoms): 325 s on 16 vCPUs (Intel Xeon).", "PBEsol relaxation of a film, in VASP, 2 runs (3 atoms): 35 to 100 s each on 16 vCPUs (AMD EPYC).", "r²SCAN relaxation of a film, in VASP (3 atoms): 96 s on 16 vCPUs (Intel Xeon).", "r²SCAN single point of a film, in VASP, 2 runs (3 atoms): 141 to 161 s each on 16 vCPUs (AMD EPYC).", "r²SCAN bands of a film, in VASP (3 atoms): 492 s on 16 vCPUs (Intel Xeon).", "r²SCAN single point of a bulk crystal, in VASP (1 atoms): 390 s on 16 vCPUs (AMD EPYC).", "PBEsol bands of a film, in VASP (3 atoms): 238 s on 16 vCPUs (AMD EPYC).", "PBEsol single point of a bulk crystal, in VASP (1 atoms): 145 s on 16 vCPUs (AMD EPYC).", "RPBE bands of a film, in VASP (3 atoms): 303 s on 16 vCPUs (AMD EPYC).", "RPBE single point of a bulk crystal, in VASP (1 atoms): 281 s on 16 vCPUs (AMD EPYC).", "PBEsol bands with spin–orbit coupling of a film, in VASP (3 atoms): 839 s on 16 vCPUs (AMD EPYC)."]}